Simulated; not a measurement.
{"formula": "Sc4Ru3Sn", "space_group": "R-3m", "property": "orbital make-up of the electronic states", "method": {"name": "r²SCAN, with Löwdin's projections of the states", "program": "our DFT code", "known_error": "In our tests on 61 crystals, our DFT code and VASP agreed within 0.05 eV on a centre and 1 point on a share nine times in ten, but another choice of orbitals often changes a share by 10 to 60% of itself, and typically moves a centre by 0.1 eV, or by 0.3 for an early metal's d and 0.7 for a metal's p."}, "notes": ["Our DFT code projects the states on free atoms' orbitals, made orthogonal by Löwdin's method, and our own script averages over energy, so counts and shares are approximate.", "A shell's centre is the mean energy of the middle 80% of its filled states, over all its element's atoms, and its marks are the means around their 10% and 90% points. Its count includes its share of the bonds, so a formally empty shell has one too.", "Energies are from the Fermi level, and states are counted down to −12 eV, or −17 for Sc 3d, Sn 5s and Sn 5p. A shell may have gaps between its marks, so its centre is a mean and needn't be a level. Weight in a distant band can pull a mark far out, and the centre too.", "Densities of states are of both spins, and are converged to about 5%, except beside narrow peaks and in dips. Those at the Fermi level are averaged over about 0.1 eV, so beside a steep edge they take in its tail.", "The rest of the states lies in shells that aren't named, such as most elements' outer s, or in no orbital, as between the atoms. Most metals' empty p shells aren't projected on, so their neighbours' counts and shares take in part of that weight.", "The d shell of Sc is wide enough to take in part of the neighbours' states, so its weight in the filled states and at the Fermi level can be too high.", "These states are calculated without spin–orbit coupling, which would split Sn 5p."], "values": {"filled_shells": {"Sc 3d": {"electrons_per_atom": 1.8, "centre_eV": -2.03, "lower_mark_eV": -3.7, "upper_mark_eV": -0.5}, "Ru 4d": {"electrons_per_atom": 7.5, "centre_eV": -2.01, "lower_mark_eV": -3.2, "upper_mark_eV": -1.0}, "Sn 5s": {"electrons_per_atom": 1.3, "centre_eV": -8.18, "lower_mark_eV": -8.8, "upper_mark_eV": -4.9}, "Sn 5p": {"electrons_per_atom": 3.2, "centre_eV": -2.93, "lower_mark_eV": -4.5, "upper_mark_eV": -0.9}}, "states_at_the_fermi_level_per_eV_per_atom": 0.44, "mean_states_per_eV_per_atom_in_ranges_from_the_fermi_level": {"−1.5 to 0 eV": 0.87, "−0.3 to 0 eV": 0.56, "0 to 0.3 eV": 0.39, "0 to 1.5 eV": 0.52}, "shares_at_the_fermi_level_percent": {"Sc 3d": 49, "Ru 4d": 26, "Sn 5p": 6, "Sn 5s": 1, "the rest": 20}, "states_at_the_fermi_level_per_eV_per_atom_of_its_element": {"Sc 3d": 0.43, "Ru 4d": 0.3, "Sn 5s": 0.027, "Sn 5p": 0.2}}, "structure": {"cell": {"a": 4.617, "c": 22.905}, "sites": [["Sc", "6c", 0, 0, 0.1161], ["Sc", "6c", 0, 0, 0.3694], ["Ru", "3a", 0, 0, 0], ["Ru", "6c", 0, 0, 0.2489], ["Sn", "3b", 0, 0, 0.5]], "relaxed_in": "r²SCAN", "starting_structure": "a calculated one from the Alexandria database"}, "ground_state": {"method": "r²SCAN", "program": "our DFT code", "energy_above_hull_meV_per_atom": 7, "magnetic_order": "none"}, "notes_on_the_results": {"notes": ["Within 1.5 eV of the Fermi level the density of states, per eV and atom and averaged over about 0.1 eV, is highest (1.81) at −1.30 eV. Within 1.5 eV of the Fermi level it is lowest (0.27) at +0.70 eV."]}, "run_times": {"this_property": ["Our DFT code, r²SCAN single point with density of states (8 atoms, 9×9×9 k-mesh, 17×17×17 k-mesh for the density of states): 29 s on 16 vCPUs (AMD EPYC)."]}}